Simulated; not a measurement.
{"formula": "Ag2PuBr6", "space_group": "P2_1/c", "property": "orbital make-up of the electronic states", "method": {"name": "r²SCAN+rVV10, with Löwdin's projections of the states", "program": "our DFT code", "known_error": "In our tests on 61 crystals, our DFT code and VASP agreed within 0.05 eV on a centre and 1 point on a share nine times in ten, but another choice of orbitals often changes a share by 10 to 60% of itself, and typically moves a centre by 0.1 eV, or by 0.3 for an early metal's d and 0.7 for a metal's p."}, "notes": ["Our DFT code projects the states on free atoms' orbitals, made orthogonal by Löwdin's method, and our own script averages over energy, so counts and shares are approximate.", "A shell's centre is the mean energy of the middle 80% of its filled states, over all its element's atoms, and its marks are the means around their 10% and 90% points. Its count includes its share of the bonds, so a formally empty shell has one too.", "Energies are from the valence-band top, and states are counted down to −12 eV, or −17 for Pu 6d and Br 4p. A shell may have gaps between its marks, so its centre is a mean and needn't be a level. Weight in a distant band can pull a mark far out, and the centre too.", "In reality the 5f states of Pu are much changed by spin–orbit coupling and by correlation, which are left out, so their figures are only a rough guide.", "The shares of the highest filled and the lowest empty state are means over any states that are degenerate with them. Those within 0.3 eV can differ, since a flatter band nearby can outweigh that state.", "The rest of the states lies in shells that aren't named, such as most elements' outer s, or in no orbital, as between the atoms. Most metals' empty p shells aren't projected on, so their neighbours' counts and shares take in part of that weight.", "The d shell of Pu is wide enough to take in part of the neighbours' states, so its weight in the filled states can be too high.", "These states are calculated without spin–orbit coupling, which would split Br 4p, and could mix or swap the make-up of the band edges.", "The remaining notes are on the crystal's structure and ground state.", "A partly filled 5f shell has several states in r²SCAN, and a calculation can end in one that is up to 0.1 eV per atom above the lowest, with another gap and another ranking of the magnetic orders.", "r²SCAN puts the filled 5f levels of plutonium too high and the empty ones too low, so the real gap may be much wider than r²SCAN's, as it was by 1.5 to 2 eV in our tests of three dioxides.", "The ground state's two gaps alone don't show whether spin–orbit coupling has inverted the bands.", "r²SCAN+rVV10 can choose the wrong magnetic order, or give one to a crystal that really has none."], "caution": "The crystal's structure or ground state is in some doubt; see the notes after the results.", "structure": {"cell": {"a": 6.619, "b": 7.371, "c": 12.543, "beta": 122.51}, "sites": [["Ag", "4e", 0.3189, 0.1326, 0.8363], ["Pu", "2a", 0, 0, 0], ["Br", "4e", 0.1001, 0.1732, 0.4329], ["Br", "4e", 0.2388, 0.7002, 0.4134], ["Br", "4e", 0.4061, 0.044, 0.2432]], "relaxed_in": "r²SCAN+rVV10", "starting_structure": "a calculated one from the Alexandria database"}, "values": {"filled_shells": {"Ag 4d": {"electrons_per_atom": 9.9, "centre_eV": -2.67, "lower_mark_eV": -3.9, "upper_mark_eV": -1.2}, "Pu 6d": {"electrons_per_atom": 2.3, "centre_eV": null, "lower_mark_eV": null, "upper_mark_eV": -2.0}, "Pu 5f": {"electrons_per_atom": 5.0, "centre_eV": -1.82, "lower_mark_eV": -2.8, "upper_mark_eV": -0.9}, "Br 4p": {"electrons_per_atom": 5.3, "centre_eV": -2.58, "lower_mark_eV": -4.1, "upper_mark_eV": -0.9}}, "shares_within_0.3_eV_of_the_valence_band_top_percent": {"Br 4p": 56, "Ag 4d": 32, "Pu 5f": 10, "Pu 6d": 1, "the rest": 1}, "shares_within_0.3_eV_of_the_conduction_band_bottom_percent": {"Pu 5f": 79, "Br 4p": 17, "Ag 4d": 3, "the rest": 1}, "shares_of_the_highest_filled_state_percent": {"Br 4p": 59, "Ag 4d": 30, "Pu 5f": 9, "Pu 6d": 1, "the rest": 1}, "shares_of_the_lowest_empty_state_percent": {"Pu 5f": 90, "Br 4p": 9, "Ag 4d": 1, "the rest": 1}, "other_spins_edge_below_the_valence_band_top_eV": 0.12, "other_spins_edge_above_the_conduction_band_bottom_eV": 1.4, "top_and_bottom_have_opposite_spins": false}, "ground_state": {"method": "r²SCAN+rVV10", "program": "our DFT code", "energy_above_hull_meV_per_atom": 19, "magnetic_order": "ferromagnetic"}, "notes_on_the_results": {"notes": ["Part of Pu 6d lies far down, among the s bands, which pull its lower mark down to −14.8 eV, and can pull its centre too, which comes out at −5.42 eV, so neither is given as a value.", "The remaining notes are on the crystal's structure and ground state.", "The crystal's relaxation moved far from the starting structure.", "The crystal's strongest bonds, judged by their lengths, formed chains before its relaxation, and now form a three-dimensional network.", "The ground state's moments on plutonium are the spins alone, without the orbital moments that spin–orbit coupling brings. The real moments on plutonium, and their order, may be quite different, or they may vanish."]}, "run_times": {"this_property": ["Our DFT code, r²SCAN+rVV10 single point with density of states (18 atoms, 60 k-points, 432-point k-mesh for the density of states, spin-polarised): 8.5 min on 16 vCPUs (AMD EPYC)."]}}